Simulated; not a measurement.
{"formula": "SrSn2Se4", "space_group": "Cmcm", "property": "relaxed structure and formation energy", "method": {"name": "r²SCAN+rVV10", "program": "dft"}, "notes": ["A learned potential took the relaxation's first steps, and DFT finished it. No distortion of lower symmetry was looked for, except any that an order of spins or orbitals brings, so the crystal may be unstable against one.", "The values with spin–orbit coupling rest on a further run, with no atom moved. All the others leave it out.", "The hull is built from a list of measured and predicted phases of these elements, in the same method. Most of those were relaxed by a learned potential and then loosely by DFT, which in a few left the potential's cell as it was.", "The states at the Fermi level are averaged over about 0.1 eV.", "A label such as Se1 counts that element's sites, in the structure's order.", "The formation energy is relative to fcc Sr (ferromagnetic in r²SCAN+rVV10, unlike the real metal; the moments lower that metal by about 8 meV per Sr atom), grey Sn and trigonal Se."], "structure": {"cell": {"a": 4.146, "b": 13.097, "c": 13.898}, "sites": [["Sr", "4c", 0, 0.1065, 0.25], ["Sn", "8f", 0, 0.3675, 0.0653], ["Se", "4a", 0, 0, 0], ["Se", "4c", 0, 0.4339, 0.25], ["Se", "8f", 0, 0.2731, 0.6128]], "relaxed_in": "r²SCAN+rVV10", "before_relaxation": {"source": "a calculated one from the Alexandria database", "space_group": "Cmcm", "cell": {"a": 4.23, "b": 13.438, "c": 13.781}, "sites": [["Sr", "4c", 0, 0.0985, 0.25], ["Sn", "8f", 0, 0.3654, 0.0625], ["Se", "4a", 0, 0, 0], ["Se", "4c", 0, 0.4307, 0.25], ["Se", "8f", 0, 0.2747, 0.6174]]}}, "values": {"formation_energy_eV_per_atom": -0.959, "energy_above_hull_meV_per_atom": 50, "cohesive_energy_eV_per_atom": 3.77, "band_gap_eV": 0.0, "states_at_fermi_level_per_eV_per_atom": 0.24, "unenhanced_sommerfeld_coefficient_mJ_per_K2_per_mol_of_atoms": 0.56, "density_g_per_cm3": 5.64, "volume_Å3_per_atom": 26.96, "magnetic_order": "none", "formation_energy_with_spin_orbit_eV_per_atom": -0.954, "band_gap_with_spin_orbit_eV": 0.0, "states_at_fermi_level_with_spin_orbit_per_eV_per_atom": 0.23, "dimensions_of_bonding": 3, "is_polar": false, "nearest_neighbours_Å": {"Sn–Se": 2.71, "Sr–Se": 3.07}, "neighbours": {"Sr": "8 Se (2 at 3.07, 4 at 3.23 and 2 at 3.74 Å) [1 more Se at 4.29 Å]", "Sn": "6 Se (1 at 2.71, 1 at 2.77 and 4 at 2.85 Å) [SnSe₆ octahedron, angles 85 to 96°]", "Se1": "4 Sn at 2.85 Å and 2 Sr at 3.74 Å", "Se2": "2 Sn at 2.71 Å (143° apart) and 2 Sr at 3.07 Å", "Se3": "3 Sn (1 at 2.77 and 2 at 2.85 Å) and 2 Sr at 3.23 Å"}, "shortest_distances_of_other_pairs_Å": {"Sn–Sn": 3.92}, "lowest_mixture_of_other_formulas": [{"formula": "SnSe2", "space_group": "P-3m1", "share_of_atoms": 0.429, "formation_energy_eV_per_atom": -0.443, "structure_is_from": "the Materials Project"}, {"formula": "SnSe", "space_group": "Pnma", "share_of_atoms": 0.286, "formation_energy_eV_per_atom": -0.478, "structure_is_from": "the Materials Project"}, {"formula": "SrSe", "space_group": "Fm-3m", "share_of_atoms": 0.286, "formation_energy_eV_per_atom": -2.388, "structure_is_from": "the Materials Project"}], "energy_above_that_mixture_meV_per_atom": 50}, "measured": ["Measured on SrSn2Se4 (orthorhombic): density 5.245 g/cm³ (X-ray density).", "Measured on SrSn2Se4 (orthorhombic): density 5.245 g/cm³ (calculated from X-ray cell).", "Measured on SrSn2Se4 (Fdd2): volume 28.99 Å³/atom (293 K, diffraction)."], "notes_on_the_results": {"notes": ["Through its 8 Se, Sr shares faces with 2 Sr, edges with 10 Sn, and corners with 2 Sr and 4 Sn. Through its 6 Se, Sn shares edges with 5 Sr and 5 Sn, and corners with 2 Sr and 3 Sn (Sn–Se–Sn 143 to 180°).", "Another structure of this formula, in space group Fdd2, lies 3 meV per atom below the crystal, which counts as a tie, and its volume is about 11% larger.", "No moments survive from a start with parallel spins.", "It has no gap, as the valence and conduction bands overlap, by at least 0.27 eV.", "With spin–orbit coupling it has no gap, as the valence and conduction bands overlap by at least 0.26 eV. Without it there is none, as they overlap by at least 0.27 eV. The two overlaps come from different k-points, so a change in them needn't all be the coupling's."], "on_the_method": {"known_error": "On compounds with a large volume per atom in our tests, it missed measured formation enthalpies by 0.06 eV per atom and volumes by 1.7% on average. Its competing phases and elements may have used any of our builds. Put on one zero, their energies agreed within 0.13 meV per atom in nine of ten, but about one magnetic run in fifty ended in another state."}}, "run_times": {"relaxation_and_ground_state": ["The learned potential PET-MAD, first guess at the structure, which DFT may not use (14 atoms): 9 s on 4 vCPUs (AMD EPYC).", "r²SCAN+rVV10 single point, 2 runs (14 atoms): 43 s (24 k-points, spin-polarised) and 47 s (96 k-points, light settings) on 4 vCPUs (Intel Xeon).", "r²SCAN+rVV10 single point, 2 runs (14 atoms): 17 s (240 k-points) and 21 s (96 k-points, spin-polarised, light settings) on 16 vCPUs (Intel Xeon).", "r²SCAN+rVV10 relaxation (14 atoms, 96 k-points, 10 steps): 29 s on 16 vCPUs (Intel Xeon).", "r²SCAN+rVV10 single point with band energies, 4 runs (14 atoms, 180 k-points): from 15 s (bands at 10 k-points) to 1.8 min (bands at 130 k-points) on 16 vCPUs (Intel Xeon), summing to 4.0 min.", "r²SCAN+rVV10 single point with density of states (14 atoms, 96 k-points, 768-point k-mesh for the density of states): 28 s on 16 vCPUs (Intel Xeon).", "r²SCAN+rVV10+SOC single point with density of states (14 atoms, 96 k-points, 768-point k-mesh for the density of states): 1.8 min on 16 vCPUs (Intel Xeon).", "r²SCAN+rVV10+SOC single point with band energies (14 atoms, 96 k-points, bands at 14 k-points): 34 s on 16 vCPUs (Intel Xeon).", "Together these used 2.2 vCPU-hours."]}}